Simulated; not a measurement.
{"formula": "Li3Zn2SbO6", "space_group": "C2/m", "property": "Seebeck coefficient against doping and temperature", "of": {"carriers": "electrons"}, "method": {"name": "Boltzmann equation at a constant relaxation time, on HSE06's bands with spin–orbit coupling, as our own script fitted them to its levels and r²SCAN's", "program": "The DFT code and BoltzTraP2 26.3.1", "known_error": "In our only tests with gaps over 1 eV in r²SCAN, on three oxides and TiCoSb, whose gaps reach 2.2 eV, it fell short of all 14 measured coefficients, typically by a third."}, "notes": ["BoltzTraP2 interpolated the bands from 369 k-points that symmetry leaves distinct, and misses further points near the edges by about 2 meV.", "Each mass is that of one parabolic band with as many electrons and the same conductivity or Seebeck coefficient.", "The values without an axis are for grains of all orientations side by side. In so low a symmetry the axes are the conductivity's principal ones, which are found anew at each doping and temperature.", "While one sign of carrier conducts, the coefficient depends on how the relaxation time changes with energy, and not on its length. The second set of values has scattering in proportion to the density of states, which in doped crystals missed measurements by more, nearly always falling short, and sometimes had the wrong sign.", "The highest power factor is sought among the dopings of 10¹⁷ to 10²¹ per cm³ that give the coefficient the carriers' own sign, and leave the Fermi level within 0.5 eV of the gap.", "Doping only moves the Fermi level in the static crystal's bands, which is crude at 10²¹ per cm³. Phonon drag and polarons are left out, and whether the crystal can be so doped or so heated isn't calculated.", "The remaining notes are on the crystal's structure and ground state.", "The gap in r²SCAN is typically 20 to 30% too narrow, by our tests."], "caution": "Some of these results are doubtful; see the notes after them.", "values": {"net_doping_per_cm3": [1e+18, 1e+19, 1e+20, 1e+21], "seebeck_coefficient_microvolt_per_K": {"300 K": [-382, -194, -59, null], "600 K": [-473, -278, -110, null], "900 K": [-527, -330, -150, null]}, "seebeck_coefficient_with_scattering_by_density_of_states_microvolt_per_K": {"300 K": [-333, -152, -36, null], "600 K": [-423, -231, -74, null], "900 K": [-475, -280, -106, null]}, "seebeck_coefficient_by_axis_microvolt_per_K": {"best conducting": {"300 K": [-383, -194, -59, null], "600 K": [-473, -278, -110, null], "900 K": [-527, -331, -150, null]}, "second": {"300 K": [-383, -194, -59, null], "600 K": [-473, -279, -110, null], "900 K": [-527, -331, -151, null]}, "third": {"300 K": [-382, -193, -58, null], "600 K": [-472, -277, -109, null], "900 K": [-525, -329, -148, null]}}, "conductivity_over_relaxation_time_1e18_per_ohm_m_s": {"300 K": [0.066, 0.65, 6.2, null], "600 K": [0.064, 0.63, 6.1, null], "900 K": [0.062, 0.61, 5.9, null]}, "conductivity_over_relaxation_time_by_axis_1e18_per_ohm_m_s": {"best conducting": {"300 K": [0.07, 0.7, 6.6, null], "600 K": [0.068, 0.68, 6.5, null], "900 K": [0.066, 0.66, 6.4, null]}, "second": {"300 K": [0.07, 0.7, 6.6, null], "600 K": [0.068, 0.68, 6.5, null], "900 K": [0.066, 0.66, 6.4, null]}, "third": {"300 K": [0.057, 0.56, 5.3, null], "600 K": [0.055, 0.55, 5.2, null], "900 K": [0.053, 0.53, 5.0, null]}}, "fermi_level_above_the_conduction_band_bottom_eV": {"300 K": [-0.05, 0.02, 0.18, null], "600 K": [-0.15, -0.03, 0.16, null], "900 K": [-0.28, -0.1, 0.14, null]}, "conductivity_mass_in_electron_masses": {"300 K": [0.43, 0.43, 0.46, null], "600 K": [0.44, 0.44, 0.46, null], "900 K": [0.46, 0.46, 0.48, null]}, "seebeck_mass_in_electron_masses": {"300 K": [0.42, 0.42, 0.43, null], "600 K": [0.43, 0.43, 0.43, null], "900 K": [0.43, 0.43, 0.44, null]}, "highest_power_factor_over_relaxation_time_1e10_W_per_m_K2_s": {"300 K": 2.7, "600 K": 7.5, "900 K": 13}, "doping_at_that_power_factor_per_cm3": {"300 K": 3e+19, "600 K": 7e+19, "900 K": 1e+20}, "seebeck_coefficient_at_that_power_factor_microvolt_per_K": {"300 K": -129, "600 K": -136, "900 K": -135}, "gap_of_these_bands_eV": 4.55}, "structure": {"cell": {"a": 5.246, "b": 9.035, "c": 5.181, "beta": 110.21}, "sites": [["Li", "2a", 0, 0, 0], ["Li", "4g", 0, 0.329, 0], ["Zn", "4h", 0, 0.1664, 0.5], ["Sb", "2d", 0, 0.5, 0.5], ["O", "4i", 0.263, 0, 0.7284], ["O", "8j", 0.235, 0.3425, 0.7356]], "relaxed_in": "r²SCAN", "starting_structure": "a calculated one from the Materials Project"}, "ground_state": {"method": "r²SCAN", "program": "dft", "energy_above_hull_meV_per_atom": 13, "magnetic_order": "none"}, "notes_on_the_results": {"notes": ["The bands are r²SCAN's, corrected by a fit to HSE06's own levels at 61 k-points. Near the edges the fit misses a point that is left out of it by about 4 meV, on average.", "The bands have a gap of 4.55 eV, against a gap of 3.38 eV in r²SCAN with spin–orbit coupling.", "Within 0.3 eV of their bottom, the conduction bands have minima at Γ (one valley).", "A null Seebeck coefficient at one doping is where the Fermi level would lie over 0.5 eV beyond the gap, which wasn't calculated."]}, "run_times": {"this_property": ["r²SCAN+SOC single point with band energies, 7 runs (12 atoms, 100 k-points): from 8 s (bands at 10 k-points) to 24 s (bands at 124 k-points) on 16 vCPUs (AMD EPYC), summing to 95 s.", "Gaussian-process model of a hybrid's correction to the bands, 3 runs: 2 s each on 4 vCPUs (AMD EPYC), summing to 6 s.", "HSE06+SOC single point with band energies, 2 runs (12 atoms, 36 k-points, light settings): 49 s (bands at 26 k-points) and 50 s (bands at 20 k-points) on 16 vCPUs (AMD EPYC).", "BoltzTraP2, band interpolation and Boltzmann transport (12 atoms, 8 bands, 369 irreducible k-points): 9 s on 4 vCPUs (AMD EPYC).", "BoltzTraP2, band interpolation and search for valleys (12 atoms, 8 bands, 369 irreducible k-points): 5 s on 4 vCPUs (AMD EPYC).", "Together these used 53 vCPU-minutes."]}}